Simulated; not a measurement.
{"formula": "Ba3CaIr2O9", "space_group": "P-3m1", "property": "altermagnetism and spin splitting", "method": {"name": "r²SCAN", "program": "dft", "known_error": "Its classing of a given order agreed with a second analysis for all 137 antiferromagnets in our tests, so it is as sure as the calculated order and structure."}, "notes": ["These values belong to the calculated collinear order, which may well not be the real one, and another order would have others.", "The values leave out spin–orbit coupling.", "The remaining notes are on the crystal's structure and ground state.", "Without a U, r²SCAN can turn an insulating oxide or halide with moments into a metal.", "The magnetic orders were compared without spin–orbit coupling, which is strong on Ir, and can change which is lowest.", "r²SCAN can give a metal moments that are too large, or that the real one lacks, and can choose the wrong order."], "caution": "The crystal's structure or ground state is in some doubt; see the notes after the results.", "structure": {"cell": {"a": 5.826, "c": 7.165}, "sites": [["Ba", "1a", 0, 0, 0], ["Ba", "2d", "1/3", "2/3", 0.3349], ["Ca", "1b", 0, 0, 0.5], ["Ir", "2d", "1/3", "2/3", 0.8416], ["O", "3e", 0.5, 0, 0], ["O", "6i", 0.1787, 0.8213, 0.6861]], "relaxed_in": "r²SCAN", "starting_structure": "a calculated one from the Materials Project"}, "values": {"is_altermagnet": false, "largest_spin_moment_within_a_sphere_μB": 0.8}, "ground_state": {"method": "r²SCAN", "program": "dft", "energy_above_hull_meV_per_atom": 2, "magnetic_order": "antiferromagnetic", "kind_of_order_is_decided_in_this_method": false}, "notes_on_the_results": {"notes": ["In the calculated order, spins are parallel out to 5.83 Å, and opposed in all of the Ir–Ir pairs at 5.94 Å and in none at 7.10 Å. The real crystal's pattern can be another.", "It isn't an altermagnet, since a translation takes one spin's atoms to the other's, which makes the two spins' bands the same at every k-point. None of the orders that were searched is one.", "The remaining notes are on the crystal's structure and ground state.", "The magnetic order is undecided, since the lowest states are too close to rank with confidence.", "The Ir ions lie on a symmetry axis and, by a rough count from the net moment, may have their d level partly filled, and no run started from a Jahn–Teller distortion that alternates from ion to ion. So r²SCAN could have missed a gap that needs such a distortion, or an order of the orbitals or charges.", "Spin–orbit coupling takes the ground state's density of states at the Fermi level from 0.16 to 0.21 per eV per atom.", "By the formula's charges, its Ir has four 5d electrons, and in an octahedron spin–orbit coupling usually leaves such an ion with no moment (J = 0). So the real crystal may well have no moments on Ir, and no order of them. In our tests K₂OsBr₆ and Ba₂YIrO₆ kept their moments even with the coupling, though both are really non-magnetic (Warzanowski et al., doi:10.1103/PhysRevB.108.125120, 2023; and Hammerath et al., arXiv:1707.06027, 2017)."]}}